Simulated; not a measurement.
{"formula": "C15H13ClN2O3", "space_group": "P-1", "property": "orbital make-up of the electronic states", "method": {"name": "r²SCAN+rVV10, with Löwdin's projections of the states", "program": "our DFT code", "known_error": "In our tests on 61 crystals, our DFT code and VASP agreed within 0.05 eV on a centre and 1 point on a share nine times in ten, but another choice of orbitals often changes a share by 10 to 60% of itself, and typically moves a centre by 0.1 eV, or by 0.3 for an early metal's d and 0.7 for a metal's p."}, "notes": ["Our DFT code projects the states on free atoms' orbitals, made orthogonal by Löwdin's method, and our own script averages over energy, so counts and shares are approximate.", "A shell's centre is the mean energy of the middle 80% of its filled states, over all its element's atoms, and its marks are the means around their 10% and 90% points. Its count includes its share of the bonds, so a formally empty shell has one too.", "Energies are from the valence-band top, and states are counted down to −12 eV. A shell may have gaps between its marks, so its centre is a mean and needn't be a level. Weight in a distant band can pull a mark far out, and the centre too.", "The shares of the highest filled and the lowest empty state are means over any states that are degenerate with them. Those within 0.3 eV can differ, since a flatter band nearby can outweigh that state.", "The rest of the states lies in shells that aren't named, such as most elements' outer s, or in no orbital, as between the atoms.", "The remaining notes are on the crystal's structure and ground state.", "In a crystal of molecules, the gap in r²SCAN+rVV10 was typically 35 to 45% narrower than by G₀W₀ in our tests."], "caution": "Some of these results are doubtful; see the notes after them.", "values": {"filled_shells": {"C 2p": {"electrons_per_atom": 2.7, "centre_eV": -4.94, "lower_mark_eV": -9.5, "upper_mark_eV": -1.2}, "H 1s": {"electrons_per_atom": 0.6, "centre_eV": -6.03, "lower_mark_eV": -10.0, "upper_mark_eV": -3.2}, "O 2p": {"electrons_per_atom": 4.8, "centre_eV": -3.81, "lower_mark_eV": -7.8, "upper_mark_eV": -1.0}, "N 2p": {"electrons_per_atom": 3.5, "centre_eV": -5.23, "lower_mark_eV": -10.6, "upper_mark_eV": -1.0}, "Cl 3p": {"electrons_per_atom": 5.7, "centre_eV": -0.58, "lower_mark_eV": -1.2, "upper_mark_eV": -0.4}}, "shares_within_0.3_eV_of_the_valence_band_top_percent": {"C 2p": 76, "Cl 3p": 13, "N 2p": 7, "O 2p": 3, "the rest": 1}, "shares_within_0.3_eV_of_the_conduction_band_bottom_percent": {"C 2p": 69, "N 2p": 24, "O 2p": 4, "the rest": 3}, "shares_of_the_highest_filled_state_percent": {"C 2p": 80, "Cl 3p": 9, "N 2p": 8, "O 2p": 2, "the rest": 1}, "shares_of_the_lowest_empty_state_percent": {"C 2p": 69, "N 2p": 24, "O 2p": 4, "the rest": 3}}, "structure": {"cell": {"a": 8.155, "b": 8.856, "c": 9.172, "alpha": 92.45, "beta": 96.4, "gamma": 94.26}, "sites": [["C", "2i", 0.0065, 0.2553, 0.4853], ["C", "2i", 0.0614, 0.806, 0.1433], ["C", "2i", 0.0785, 0.8246, 0.2982], ["C", "2i", 0.1072, 0.8506, 0.5986], ["C", "2i", 0.1181, 0.3601, 0.4153], ["C", "2i", 0.1269, 0.3657, 0.2653], ["C", "2i", 0.163, 0.8917, 0.0643], ["C", "2i", 0.2002, 0.9356, 0.3731], ["C", "2i", 0.209, 0.9478, 0.5293], ["C", "2i", 0.2381, 0.4709, 0.2135], ["C", "2i", 0.2834, -0.0001, 0.1368], ["C", "2i", 0.3016, 0.0222, 0.2871], ["C", "2i", 0.3164, 0.0686, 0.6218], ["C", "2i", 0.3259, 0.5631, 0.4596], ["C", "2i", 0.3392, 0.571, 0.3115], ["H", "2i", 0.0322, 0.2794, 0.9076], ["H", "2i", 0.0459, 0.2894, 0.1898], ["H", "2i", 0.1148, 0.8579, 0.7167], ["H", "2i", 0.1545, 0.8764, 0.9461], ["H", "2i", 0.2121, 0.457, 0.6182], ["H", "2i", 0.2449, 0.4771, 0.0964], ["H", "2i", 0.3625, 0.0674, 0.0731], ["H", "2i", 0.3697, 0.1445, 0.823], ["H", "2i", 0.394, 0.106, 0.3409], ["H", "2i", 0.3966, 0.6373, 0.5446], ["H", "2i", 0.378, 0.3827, 0.8951], ["H", "2i", 0.4262, 0.6554, 0.2753], ["H", "2i", 0.4876, 0.6861, -0.0033], ["O", "2i", 0.3143, 0.0514, 0.7638], ["O", "2i", 0.3929, 0.1739, 0.5713], ["O", "2i", 0.4171, 0.2865, 0.9295], ["N", "2i", 0.0218, 0.2668, 0.6301], ["N", "2i", 0.2186, 0.4595, 0.5062], ["Cl", "2i", 0.2958, 0.5916, 0.8308]], "relaxed_in": "r²SCAN+rVV10", "starting_structure": "a measured one from the Crystallography Open Database"}, "ground_state": {"method": "r²SCAN+rVV10", "program": "our DFT code", "energy_above_hull_meV_per_atom": 195, "magnetic_order": "none"}, "notes_on_the_results": {"notes": ["What a shell has below the lowest energy that is counted, as in the 2s bands of N, O and F, is left out, so its count can be short. That limit may run through a band here, so the marks and centres of N 2p may depend on it."]}, "run_times": {"this_property": ["Our DFT code, r²SCAN+rVV10 single point with density of states (68 atoms, 3×3×3 k-mesh, 294-point k-mesh for the density of states): 4.1 min on 16 vCPUs (Intel Xeon)."]}}